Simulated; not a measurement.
{"material": "amorphous Ti₈₀Nb₁₄Pb₆ oxide", "nominal_atomic_percent": {"Nb": 4.65, "O": 66.78, "Pb": 1.99, "Ti": 26.58}, "how_its_cells_were_made": "The learned potential PET-MAD-S 1.6 cooled 6 melts of about 100 atoms (starting temperature 2800 to 3100 K) at 61 to 69 K/ps, with its pressure corrected to DFT's, to 45% of their starting temperature, and then to 300 K in a few ps. VASP, in r²SCAN+rVV10 without spin, then relaxed each glass's atoms and volume at 0 K. Springs kept the hot anions from pairing. So fast a quench leaves more disorder than a real glass has, and the composition may really crystallise or unmix.", "cell": "Number 2 of 6. One cell's values scatter about the glass's.", "atoms_in_the_cell": {"Nb": 6, "O": 69, "Pb": 2, "Ti": 26}, "structure": {"method": "A learned potential's quench, last relaxed in r²SCAN+rVV10 by our DFT code.", "cubic_cell_side_angstrom": 10.629, "positions_angstrom": {"Nb": [[0.87, 9.03, 1.77], [1.65, 10.1, 6.29], [7.75, 4.01, 2.37], [1.26, 3.53, 7.99], [2.41, 9.97, 9.54], [6.68, 0.16, 4.76]], "O": [[5.01, 4.21, 10.51], [10.34, 2.15, 4.77], [2.17, 7.25, 8.16], [7.22, 5.56, 1.36], [5.87, 6.91, 10.55], [1.33, 8.14, 5.72], [1.48, 5.24, 0.82], [3.36, 6.55, 0.06], [5.16, 1.14, 4.24], [3.48, 3.38, 4.67], [9.98, 10.06, 1.55], [7.82, 6.09, 8.91], [1.13, 3.74, 6.13], [3.3, 5.42, 6.28], [1.19, 9.42, 3.55], [0.93, 9.9, 8.16], [5.95, 2.62, 8.78], [0.58, 2.31, 1.4], [5.89, 9.2, 1.32], [7.05, 6.56, 5.92], [3.91, 0.9, 9.77], [4.12, 9.19, 10.27], [1.27, 0.9, 9.88], [7.76, 10.5, 3.24], [10.34, 6.86, 9.89], [2.69, 4.87, 9.02], [7.59, 1.8, 5.27], [0.14, 3.46, 9.59], [8.78, 2.34, 2.23], [3.26, 9.9, 7.68], [3.74, 4.42, 2.42], [5.46, 5.39, 8.26], [5.29, 7.07, 2.41], [4.12, 7.23, 4.66], [8.34, 1.33, 8.1], [2.5, 1.86, 2.98], [2.87, 3.01, 0.13], [9.25, 1.37, 10.47], [0.72, 4.06, 3.63], [10.49, 10.47, 5.85], [3.3, 9.55, 5.18], [5.97, 8.94, 4.93], [2.08, 6.2, 3.72], [0.55, 5.36, 8.04], [9.75, 7.69, 7.36], [4.81, 7.64, 7.36], [7.82, 3.55, 10.6], [2.22, 10.37, 1.08], [6.44, 0.12, 9.4], [9.68, 4.67, 1.63], [8.35, 4.46, 4.06], [7.22, 8.42, 8.19], [10.35, 5.96, 5.4], [5.53, 5.24, 4.32], [2.97, 2.65, 7.94], [9.05, 3.49, 6.5], [4.45, 1.27, 1.57], [5.79, 10.62, 6.79], [2.94, 8.21, 2.23], [8.15, 10.22, 6.1], [1.52, 8.46, 10.42], [7.6, 7.48, 3.26], [9.14, 9.73, 8.94], [2.1, 1.16, 5.65], [6.93, 1.07, 0.83], [0.13, 1.8, 7.58], [8.27, 8.12, 0.31], [0.16, 7.29, 2.19], [6.14, 3.17, 2.71]], "Pb": [[6.74, 3.82, 6.04], [9.39, 8.47, 4.89]], "Ti": [[6.56, 6.8, 7.6], [7.44, 10.22, 7.9], [3.68, 5.24, 4.33], [5.31, 0.03, 0.34], [4.31, 7.84, 1.0], [8.51, 0.65, 1.69], [6.03, 7.07, 4.23], [7.38, 1.89, 9.69], [3.68, 6.05, 7.83], [1.47, 6.47, 9.73], [10.01, 4.18, 5.11], [4.45, 2.35, 3.07], [8.91, 7.77, 9.25], [0.61, 5.49, 2.38], [1.73, 2.58, 4.55], [3.4, 4.73, 0.7], [2.55, 8.0, 4.07], [2.18, 1.57, 1.13], [4.6, 9.27, 6.47], [10.25, 0.62, 8.95], [9.92, 3.16, 0.48], [9.33, 1.47, 6.11], [7.04, 7.56, 1.5], [6.55, 5.27, 10.15], [4.15, 2.68, 9.31], [0.52, 6.79, 6.86]]}}, "density": {"method": "The volume that VASP's r²SCAN+rVV10 gave after the learned potential's quench.", "known_error": "It was 4% from the measured density (root mean square) in 45 oxide glasses and dense films.", "g_per_cm3": 4.59}, "thermal_conductivity": {"method": "Calculated by the harmonic theory of Allen and Feldman, in r²SCAN+rVV10 without spin, by our plane-wave PAW DFT code. That relaxed the cell's atoms again at its volume, to 0.003 eV/Å, and found its force constants by perturbation theory, at 500 eV and Γ. They were interpolated to 4×4×4 wavevectors, with the long-ranged forces of the Born charges. A mode's diffusivity sums its couplings to the others by the heat flux, and we gave that sum's delta function a Gaussian's standard deviation of 1.2 meV, which is four spacings of the lower half of the modes. The modes have Bose–Einstein statistics, and the structure is frozen at every temperature. Anharmonicity, the long free paths of sound waves, any electrons' heat and a film's interfaces are left out.", "known_error": "It usually reads low, and it failed its check on films. For about 55 bulk oxide glasses at room temperature, it gave a median 0.8 of the measured value, and 0.65 to 1.1 for eight in ten. About a quarter of those were measured as diffusivities, which we multiplied by our own heat capacities. For 19 oxide and nitride films the median was 0.8 too, but that range was 0.5 to 1.6, and it predicted the changes between one laboratory's films no better than assuming none. In–Zn and In–Ga–Zn oxides read 0.45 to 0.75, and no oxide of Hf or Zr could be checked. Other temperatures are nearly unchecked, and the cold values can be much lower still, as Si₃N₄'s was at 100 K.", "at_300_k_w_per_m_k": 1.08, "along_x_y_and_z_at_300_k_w_per_m_k": [1.08, 1.08, 1.08], "by_temperature_w_per_m_k": {"100 K": 0.46, "150 K": 0.693, "200 K": 0.866, "250 K": 0.99, "300 K": 1.08, "400 K": 1.19, "500 K": 1.25, "600 K": 1.29}}, "dielectric_response": {"method": "Perturbation theory in r²SCAN+rVV10 by our DFT code, on a shifted 2×2×2 mesh, with the ions' part from the harmonic modes at Γ. One soft mode can dominate that part in a cell.", "known_error": "These weren't themselves checked against measurements. In 356 oxide cells both constants were a median 2% above those of a method in VASP, whose static constant erred by about 25% against measured oxides. That one was 1.6 to 1.8 times too high for five of nine films with much La or Zr, and only 0.4 to 0.6 of the four highest measured constants, those of Nb₂O₅, SrTa₂O₆, LaLuO₃ and a bismuth borate.", "electronic_dielectric_constant": 5.75, "static_dielectric_constant": 33.4, "mean_born_charges_e": {"Nb": 6.71, "O": -2.73, "Pb": 3.61, "Ti": 5.43}}, "run_times": ["r²SCAN+rVV10 relaxation, perturbation theory with a field and Allen–Feldman sums in our DFT code (103 atoms): 602 s on 16 vCPUs (AMD EPYC)."]}